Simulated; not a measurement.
{"material": "amorphous Ga₀.₈Hf₀.₂O₁.₆ on monolayer WSe₂", "family": "amorphous insulators on monolayer channels", "design": {"channel": "WSe2", "host": "Ga", "guest": "Hf", "share": 0.2, "nitrogen": 0}, "what": "one periodic stack of amorphous Ga₀.₈Hf₀.₂O₁.₆ and monolayer WSe₂, with two interfaces", "formula": "Ga44Hf11W12H8O92Se24", "method": "A stack is periodic, with one perfect trigonal prismatic sheet of 12 formula units between the two faces of a film of the insulator. The film was melted and quenched alone by the learned potential PET-MAD, with every mass set to 25 u, and four hydrogens on each face, which extra anions balance (two H₂O in an oxide). Restraints kept it within 21 Å, the anions apart, and each hydrogen on an anion near its face. That potential, with D3's dispersion, laid the sheet on the film and set the stack's height. Then r²SCAN+rVV10 relaxed its atoms for up to about eight steps at Γ, and r²SCAN at one other k-point lined up the sheet and the film's middle by the potentials at their atoms. The insulator's edges are medians over 6 cells of the glass alone, which PET-MAD quenched and r²SCAN relaxed. They are from PBE0 with 1/ε∞ of exact exchange, in one snapshot of PET-MAD's zero-point and 300 K vibrations. The sheet is cut from the 2H crystal, as r²SCAN+rVV10 relaxes that. Its edges are the free sheet's in HSE06, each moved as spin–orbit coupling moves r²SCAN's. The code is our DFT code, but for the crystal, the spin–orbit shifts and the glass's ε∞, which are VASP's.", "check_against_measurements": {"summary": "This method failed its check, against 20 barriers for holes by photoemission on MoS₂ and WS₂ of one or more layers. A change of insulator was 1.31 eV off (root mean square), where 0.5 was allowed and predicting no change gives 1.28. The values were 1.0 eV off, and the worst, one each of TiO₂ and ZnO, 2.5 eV. Three changes of channel on silica were 0.95 eV off, against 0.57. Six conduction edges by internal photoemission were from 0.4 eV too low to 1.4 eV too high. These figures are from before hydrogen was tethered to the anions in the melt. The channel's gap, which the barrier for electrons subtracts, is unchecked, as are the density, the permittivity and the bonds.", "properties": {}}, "caveats": ["The barriers rest on the dipoles of the film's faces, which the potential and the assumed amount of hydrogen set, and the standard errors leave that out. The potential feels no long-range field, and nothing keeps a film unpolarised. So a stack's barriers are for the film's middle, between faces whose own can differ by 2 eV. An insulator that is grown on a sheet may meet it quite differently, and its screening of the sheet's gap isn't included.", "A stack has a gap if r²SCAN gives it over 0.3 eV at its one k-point. The others are averaged in, and the mean is unsound if they are the majority.", "By our own rule, a cell is partly crystallised if its cations' strongest Bragg peak is over half a perfect crystal's. Glassy ones have 0.15 to 0.4 of it, and some lie between.", "The hybrid's gaps of these glasses can miss those of real films by about 2 eV either way. Silica's is 9.9 eV against a measured 8.9 (Afanas'ev and Stesmans, 2000).", "The quick quench leaves defects in some films, such as molecules of water, or silicon with under four anions."], "this_stack": {"electron_barrier_ev": 0.236, "hole_barrier_ev": 3.077, "r2scan_gap_at_one_k_point_ev": 2.07}, "mean_of_all_stacks": {"electron_barrier_ev": -0.047, "hole_barrier_ev": 3.36, "percent_with_a_gap": 100.0}, "partly_crystallised": false, "strongest_bragg_peak_of_the_cations": 0.174, "closest_pair_across_without_hydrogen": {"atoms": "Se–O", "angstrom": 2.79}, "hydrogens_on_no_anion": 0, "oxygens_with_two_or_more_hydrogens": 0, "quench_ps": 15.3, "structure_from_learned_potential": {"lattice_angstrom": [[11.424, 0.0, 0.0], [-5.712, 9.894, 0.0], [0.0, 0.0, 24.875]], "sites_fractional": [["W", 0.168, 0.6492, 0.0522], ["Se", 0.8344, 0.3161, 0.9844], ["Se", 0.832, 0.3132, 0.1161], ["W", 0.3357, 0.9847, 0.052], ["Se", 0.0017, 0.6497, 0.9855], ["Se", 0.0006, 0.6496, 0.1183], ["W", 0.1689, 0.1512, 0.0516], ["Se", 0.8357, 0.8166, 0.9844], ["Se", 0.835, 0.8166, 0.1183], ["W", 0.3343, 0.4822, 0.0514], ["Se", 0.0019, 0.1503, 0.9843], ["Se", 0.0011, 0.1499, 0.118], ["W", 0.5045, 0.8169, 0.0525], ["Se", 0.1684, 0.4846, 0.9846], ["Se", 0.168, 0.4826, 0.1186], ["W", 0.5008, 0.3163, 0.0508], ["Se", 0.1683, 0.9843, 0.9856], ["Se", 0.1683, 0.9839, 0.1186], ["W", 0.6693, 0.6494, 0.051], ["Se", 0.3342, 0.3166, 0.9839], ["Se", 0.3354, 0.3169, 0.1185], ["W", 0.8346, 0.9828, 0.0511], ["Se", 0.502, 0.6502, 0.9847], ["Se", 0.5031, 0.6476, 0.1176], ["W", 0.6657, 0.1475, 0.0506], ["Se", 0.3387, 0.8165, 0.9872], ["Se", 0.3356, 0.8174, 0.1185], ["W", 0.8337, 0.4831, 0.0512], ["Se", 0.4999, 0.1485, 0.9838], ["Se", 0.5019, 0.151, 0.1183], ["W", 0.0014, 0.8169, 0.0517], ["Se", 0.6685, 0.4831, 0.9838], ["Se", 0.6674, 0.4822, 0.1179], ["W", 0.0026, 0.3168, 0.0511], ["Se", 0.6678, 0.9814, 0.9842], ["Se", 0.6694, 0.9844, 0.1187], ["O", 0.485, 0.1878, 0.5648], ["Ga", 0.9367, 0.2799, 0.4744], ["Hf", 0.1357, 0.611, 0.4764], ["Hf", 0.3572, 0.5712, 0.2996], ["O", 0.1038, 0.2714, 0.2409], ["O", 0.2027, 0.5767, 0.4016], ["O", 0.2479, 0.3807, 0.335], ["O", 0.944, 0.8886, 0.424], ["Ga", 0.8751, 0.1554, 0.591], ["O", 0.5351, 0.1053, 0.7494], ["O", 0.9632, 0.0862, 0.3321], ["O", 0.0999, 0.4711, 0.7528], ["Ga", 0.1957, 0.055, 0.7992], ["O", 0.3783, 0.9844, 0.2448], ["O", 0.1887, 0.8215, 0.9002], ["Hf", 0.12, 0.8814, 0.4281], ["Ga", 0.833, 0.2875, 0.3565], ["Ga", 0.7702, 0.4669, 0.7045], ["Ga", 0.2919, 0.3403, 0.8309], ["O", 0.1357, 0.0123, 0.7255], ["O", 0.0605, 0.615, 0.8401], ["Ga", 0.5552, 0.1804, 0.4162], ["O", 0.7618, 0.5596, 0.4619], ["O", 0.5572, 0.7037, 0.6408], ["O", 0.7661, 0.6913, 0.8493], ["O", 0.0345, 0.7001, 0.2764], ["Ga", 0.5627, 0.436, 0.2952], ["O", 0.3524, 0.0671, 0.8296], ["O", 0.1949, 0.0858, 0.2589], ["O", 0.656, 0.1777, 0.8595], ["O", 0.5209, 0.8465, 0.44], ["O", 0.0527, 0.868, 0.8161], ["O", 0.7144, 0.001, 0.5814], ["Ga", 0.0633, 0.4643, 0.8261], ["O", 0.083, 0.5823, 0.5588], ["O", 0.4604, 0.0377, 0.369], ["Ga", 0.121, 0.4431, 0.5789], ["Hf", 0.9801, 0.048, 0.6971], ["O", 0.6097, 0.6831, 0.7523], ["Ga", 0.7084, 0.8501, 0.7237], ["Ga", 0.4405, 0.8713, 0.2525], ["O", 0.0571, 0.0215, 0.6203], ["O", 0.9181, 0.4889, 0.3421], ["O", 0.481, 0.9085, 0.8431], ["Ga", 0.8856, 0.8614, 0.8301], ["Ga", 0.9795, 0.3271, 0.7077], ["O", 0.9808, 0.185, 0.7591], ["Ga", 0.6908, 0.1451, 0.7022], ["O", 0.7164, 0.0957, 0.3676], ["Ga", 0.2906, 0.8626, 0.6001], ["O", 0.6096, 0.1591, 0.6397], ["Ga", 0.031, 0.8761, 0.5708], ["O", 0.2483, 0.822, 0.4626], ["Ga", 0.1591, 0.8837, 0.69], ["Ga", 0.8578, 0.5035, 0.4188], ["O", 0.8098, 0.8947, 0.6609], ["O", 0.9101, 0.3022, 0.8499], ["O", 0.9773, 0.3012, 0.396], ["O", 0.2599, 0.0688, 0.4567], ["O", 0.3383, 0.679, 0.508], ["O", 0.6309, 0.5381, 0.3635], ["Ga", 0.7957, 0.0596, 0.3062], ["O", 0.4489, 0.9195, 0.5607], ["O", 0.1547, 0.5342, 0.2909], ["O", 0.944, 0.4571, 0.2225], ["O", 0.9413, 0.4494, 0.4673], ["Ga", 0.2823, 0.3942, 0.507], ["O", 0.0648, 0.471, 0.6512], ["O", 0.0534, 0.2539, 0.5789], ["Ga", 0.1815, 0.2049, 0.6068], ["O", 0.8573, 0.2432, 0.2861], ["O", 0.2155, 0.1243, 0.3544], ["Hf", 0.6537, 0.5516, 0.7983], ["O", 0.4813, 0.2955, 0.4331], ["O", 0.7377, 0.8938, 0.3614], ["O", 0.8754, 0.9951, 0.8657], ["O", 0.4502, 0.5092, 0.4732], ["O", 0.7202, 0.3235, 0.3991], ["O", 0.3495, 0.4998, 0.7039], ["Hf", 0.2481, 0.6184, 0.7047], ["O", 0.6161, 0.9416, 0.2797], ["O", 0.4942, 0.6894, 0.3546], ["O", 0.3528, 0.7817, 0.3198], ["Ga", 0.9951, 0.5864, 0.6196], ["O", 0.1289, 0.7314, 0.7274], ["O", 0.8926, 0.1017, 0.4665], ["O", 0.1268, 0.4185, 0.4987], ["Hf", 0.1451, 0.676, 0.3425], ["O", 0.1604, 0.3827, 0.8498], ["O", 0.3013, 0.4808, 0.5796], ["O", 0.2265, 0.9632, 0.5613], ["Ga", 0.3004, 0.3166, 0.7065], ["Ga", 0.4433, 0.1563, 0.6392], ["O", 0.3025, 0.7133, 0.6297], ["O", 0.8196, 0.2456, 0.5419], ["Ga", 0.0297, 0.3709, 0.2588], ["O", 0.0143, 0.7885, 0.5026], ["O", 0.8732, 0.916, 0.7597], ["O", 0.7158, 0.5006, 0.2554], ["O", 0.1316, 0.247, 0.6764], ["Ga", 0.016, 0.698, 0.7875], ["O", 0.1585, 0.1572, 0.8493], ["O", 0.8248, 0.523, 0.6373], ["Ga", 0.6614, 0.7121, 0.3709], ["O", 0.3976, 0.6997, 0.2279], ["Ga", 0.896, 0.0193, 0.4045], ["Hf", 0.9873, 0.1748, 0.8378], ["O", 0.5936, 0.3687, 0.8208], ["O", 0.5418, 0.0838, 0.4791], ["Ga", 0.5105, 0.696, 0.4761], ["Ga", 0.3, 0.2196, 0.4131], ["O", 0.5707, 0.7449, 0.5448], ["O", 0.6566, 0.9765, 0.7328], ["O", 0.8398, 0.5902, 0.7624], ["O", 0.8427, 0.8158, 0.5548], ["O", 0.8676, 0.1654, 0.6674], ["O", 0.0332, 0.6709, 0.4127], ["O", 0.6739, 0.7185, 0.4462], ["O", 0.4657, 0.5076, 0.2655], ["O", 0.4749, 0.2562, 0.3095], ["O", 0.6009, 0.4649, 0.7122], ["Ga", 0.1397, 0.1945, 0.3003], ["Ga", 0.4178, 0.882, 0.487], ["Ga", 0.3396, 0.919, 0.8651], ["Ga", 0.8375, 0.7523, 0.4823], ["O", 0.8087, 0.3267, 0.723], ["O", 0.317, 0.258, 0.7716], ["Ga", 0.5359, 0.5783, 0.6899], ["O", 0.1867, 0.8753, 0.352], ["O", 0.2706, 0.2414, 0.5414], ["O", 0.0794, 0.7795, 0.6256], ["O", 0.333, 0.9753, 0.6616], ["Hf", 0.6191, 0.1136, 0.5562], ["O", 0.3534, 0.2495, 0.6495], ["Ga", 0.5845, 0.4861, 0.4379], ["Ga", 0.1604, 0.3967, 0.3939], ["Hf", 0.5434, 0.9054, 0.3625], ["O", 0.4556, 0.5, 0.8385], ["Ga", 0.3299, 0.1219, 0.5244], ["Ga", 0.4127, 0.6701, 0.5841], ["O", 0.2161, 0.3047, 0.4396], ["Ga", 0.4978, 0.9283, 0.7697], ["Ga", 0.5403, 0.1956, 0.8125], ["O", 0.3814, 0.7608, 0.7462], ["Ga", 0.8749, 0.5308, 0.2748], ["Hf", 0.3382, 0.0642, 0.3093], ["Ga", 0.7118, 0.8338, 0.5941], ["H", 0.0327, 0.7834, 0.2772], ["H", 0.4588, 0.6946, 0.2022], ["H", 0.1971, 0.0941, 0.2204], ["H", 0.8668, 0.3882, 0.203], ["H", 0.6283, 0.0827, 0.8626], ["H", 0.1359, 0.7329, 0.8813], ["H", 0.4396, 0.5745, 0.844], ["H", 0.8075, 0.266, 0.8517]]}, "structure_after_r2scan": {"lattice_angstrom": [[11.424, 0.0, 0.0], [-5.712, 9.894, 0.0], [0.0, 0.0, 24.875]], "sites_fractional": [["W", 0.1765, 0.6582, 0.049], ["Se", 0.8425, 0.3251, 0.9811], ["Se", 0.8409, 0.3216, 0.1131], ["W", 0.3439, 0.9935, 0.0488], ["Se", 0.0092, 0.6574, 0.9821], ["Se", 0.0096, 0.6586, 0.1159], ["W", 0.1768, 0.1591, 0.048], ["Se", 0.8449, 0.825, 0.9807], ["Se", 0.8438, 0.8256, 0.115], ["W", 0.3426, 0.4916, 0.048], ["Se", 0.0107, 0.1597, 0.9802], ["Se", 0.01, 0.1586, 0.1149], ["W", 0.5139, 0.826, 0.0491], ["Se", 0.177, 0.4939, 0.9808], ["Se", 0.1765, 0.4911, 0.1159], ["W", 0.5108, 0.3257, 0.0476], ["Se", 0.177, 0.9929, 0.9815], ["Se", 0.177, 0.9931, 0.1158], ["W", 0.6783, 0.6575, 0.0477], ["Se", 0.3432, 0.3255, 0.9805], ["Se", 0.3438, 0.3253, 0.1151], ["W", 0.8439, 0.9923, 0.0474], ["Se", 0.5112, 0.6587, 0.9811], ["Se", 0.512, 0.6566, 0.1146], ["W", 0.6743, 0.1556, 0.0473], ["Se", 0.3482, 0.8262, 0.9836], ["Se", 0.3451, 0.8265, 0.1157], ["W", 0.8422, 0.492, 0.0484], ["Se", 0.5085, 0.1574, 0.9804], ["Se", 0.5108, 0.1598, 0.1155], ["W", 0.0111, 0.8256, 0.0484], ["Se", 0.6776, 0.4917, 0.9801], ["Se", 0.6761, 0.4911, 0.1157], ["W", 0.0115, 0.3258, 0.0477], ["Se", 0.6768, 0.9905, 0.9802], ["Se", 0.6791, 0.993, 0.1157], ["O", 0.4823, 0.1867, 0.5663], ["Ga", 0.9353, 0.2791, 0.4752], ["Hf", 0.1328, 0.6114, 0.4771], ["Hf", 0.3559, 0.57, 0.3002], ["O", 0.1002, 0.2685, 0.2419], ["O", 0.199, 0.5747, 0.4024], ["O", 0.245, 0.3778, 0.3353], ["O", 0.9396, 0.8866, 0.4244], ["Ga", 0.8726, 0.1539, 0.5915], ["O", 0.5339, 0.1016, 0.7494], ["O", 0.9583, 0.0842, 0.3323], ["O", 0.0991, 0.4677, 0.7532], ["Ga", 0.1938, 0.0502, 0.8005], ["O", 0.3768, 0.9839, 0.247], ["O", 0.1846, 0.8177, 0.8986], ["Hf", 0.1181, 0.8838, 0.4276], ["Ga", 0.8314, 0.2865, 0.3576], ["Ga", 0.7674, 0.4631, 0.7054], ["Ga", 0.2889, 0.3362, 0.8326], ["O", 0.1352, 0.0117, 0.7262], ["O", 0.0563, 0.6101, 0.8397], ["Ga", 0.5529, 0.1806, 0.417], ["O", 0.7601, 0.5584, 0.4634], ["O", 0.5549, 0.7007, 0.6412], ["O", 0.7639, 0.6872, 0.8497], ["O", 0.0301, 0.6972, 0.2777], ["Ga", 0.56, 0.4336, 0.2977], ["O", 0.3509, 0.0615, 0.8297], ["O", 0.1936, 0.0853, 0.2601], ["O", 0.654, 0.1732, 0.8601], ["O", 0.5198, 0.8481, 0.441], ["O", 0.0496, 0.8643, 0.8158], ["O", 0.7118, 0.9995, 0.5824], ["Ga", 0.0605, 0.4597, 0.8266], ["O", 0.0816, 0.5825, 0.5595], ["O", 0.4581, 0.0359, 0.3706], ["Ga", 0.1188, 0.4422, 0.5793], ["Hf", 0.9776, 0.0452, 0.6978], ["O", 0.6084, 0.6788, 0.7521], ["Ga", 0.7066, 0.8463, 0.7239], ["Ga", 0.4371, 0.869, 0.2533], ["O", 0.0546, 0.0205, 0.6207], ["O", 0.9171, 0.4876, 0.3427], ["O", 0.4798, 0.9037, 0.8429], ["Ga", 0.8829, 0.8574, 0.8304], ["Ga", 0.9782, 0.3242, 0.7084], ["O", 0.9781, 0.1813, 0.7601], ["Ga", 0.6902, 0.142, 0.7026], ["O", 0.7156, 0.0947, 0.3688], ["Ga", 0.2881, 0.8615, 0.6008], ["O", 0.6077, 0.1565, 0.6404], ["Ga", 0.0296, 0.8757, 0.5711], ["O", 0.2453, 0.8217, 0.4623], ["Ga", 0.1582, 0.8821, 0.6912], ["Ga", 0.8554, 0.5035, 0.4191], ["O", 0.8079, 0.8925, 0.6611], ["O", 0.9077, 0.2985, 0.8504], ["O", 0.9754, 0.2994, 0.3969], ["O", 0.258, 0.0688, 0.4576], ["O", 0.3353, 0.6785, 0.5081], ["O", 0.6287, 0.5368, 0.3653], ["Ga", 0.7921, 0.0595, 0.306], ["O", 0.4464, 0.9185, 0.5613], ["O", 0.1528, 0.5327, 0.2917], ["O", 0.9432, 0.4558, 0.2225], ["O", 0.9396, 0.4495, 0.4675], ["Ga", 0.2804, 0.3932, 0.5078], ["O", 0.0634, 0.4697, 0.6516], ["O", 0.0511, 0.2528, 0.5802], ["Ga", 0.179, 0.204, 0.6078], ["O", 0.8548, 0.2428, 0.2868], ["O", 0.2072, 0.1175, 0.3569], ["Hf", 0.6517, 0.5482, 0.7986], ["O", 0.4794, 0.2954, 0.4351], ["O", 0.7336, 0.891, 0.3624], ["O", 0.8718, 0.9905, 0.8657], ["O", 0.4493, 0.5091, 0.4753], ["O", 0.7184, 0.3227, 0.4], ["O", 0.3476, 0.4969, 0.7037], ["Hf", 0.2474, 0.6146, 0.7053], ["O", 0.6133, 0.9406, 0.2807], ["O", 0.4898, 0.6857, 0.3565], ["O", 0.3509, 0.7796, 0.3206], ["Ga", 0.9945, 0.5857, 0.6207], ["O", 0.1285, 0.7293, 0.7279], ["O", 0.8916, 0.1004, 0.4671], ["O", 0.1235, 0.4166, 0.4998], ["Hf", 0.1423, 0.6743, 0.3432], ["O", 0.1584, 0.3792, 0.8502], ["O", 0.299, 0.4807, 0.58], ["O", 0.2246, 0.9621, 0.5617], ["Ga", 0.2979, 0.3134, 0.708], ["Ga", 0.4421, 0.1557, 0.6406], ["O", 0.3011, 0.7124, 0.6305], ["O", 0.8173, 0.2436, 0.542], ["Ga", 0.0277, 0.3696, 0.2593], ["O", 0.0132, 0.7891, 0.5027], ["O", 0.8716, 0.9119, 0.7597], ["O", 0.7114, 0.494, 0.2574], ["O", 0.1294, 0.2452, 0.6778], ["Ga", 0.0136, 0.6948, 0.7876], ["O", 0.155, 0.1521, 0.8495], ["O", 0.8236, 0.5181, 0.6382], ["Ga", 0.6578, 0.71, 0.3724], ["O", 0.398, 0.699, 0.2286], ["Ga", 0.8913, 0.0174, 0.4047], ["Hf", 0.9842, 0.1707, 0.8391], ["O", 0.5985, 0.3654, 0.8187], ["O", 0.5381, 0.0844, 0.4802], ["Ga", 0.5074, 0.696, 0.4768], ["Ga", 0.2989, 0.2196, 0.4134], ["O", 0.5682, 0.7451, 0.5454], ["O", 0.6559, 0.9733, 0.733], ["O", 0.8382, 0.5899, 0.7618], ["O", 0.8404, 0.8142, 0.5554], ["O", 0.8656, 0.1635, 0.6679], ["O", 0.0305, 0.6716, 0.413], ["O", 0.6711, 0.7173, 0.4476], ["O", 0.465, 0.5063, 0.2675], ["O", 0.4689, 0.255, 0.3146], ["O", 0.5983, 0.4606, 0.7121], ["Ga", 0.1354, 0.1911, 0.3012], ["Ga", 0.4146, 0.883, 0.4872], ["Ga", 0.3385, 0.9126, 0.8655], ["Ga", 0.8357, 0.7511, 0.483], ["O", 0.8075, 0.3238, 0.7236], ["O", 0.3172, 0.2574, 0.773], ["Ga", 0.5338, 0.5744, 0.6899], ["O", 0.1856, 0.8743, 0.3521], ["O", 0.2681, 0.2405, 0.5423], ["O", 0.0777, 0.7787, 0.6264], ["O", 0.3309, 0.9743, 0.6621], ["Hf", 0.6164, 0.1126, 0.5573], ["O", 0.3508, 0.2475, 0.6505], ["Ga", 0.5826, 0.4858, 0.4399], ["Ga", 0.1583, 0.3957, 0.3942], ["Hf", 0.5413, 0.9043, 0.3634], ["O", 0.4551, 0.4922, 0.841], ["Ga", 0.3286, 0.1217, 0.5252], ["Ga", 0.4106, 0.6697, 0.5848], ["O", 0.2166, 0.3064, 0.4399], ["Ga", 0.497, 0.925, 0.7696], ["Ga", 0.5383, 0.1907, 0.8129], ["O", 0.3807, 0.7578, 0.7461], ["Ga", 0.8727, 0.5271, 0.2748], ["Hf", 0.3342, 0.061, 0.3108], ["Ga", 0.7094, 0.8325, 0.5946], ["H", 0.0304, 0.7814, 0.2753], ["H", 0.4584, 0.6934, 0.2027], ["H", 0.1987, 0.0951, 0.2216], ["H", 0.8673, 0.3884, 0.2018], ["H", 0.6278, 0.0787, 0.8644], ["H", 0.1315, 0.7273, 0.8809], ["H", 0.4473, 0.5658, 0.8563], ["H", 0.8051, 0.2625, 0.8531]]}, "definitions": "The barrier for holes is the channel's valence edge less the insulator's, and that for electrons is the insulator's conduction edge less the channel's. By our own rule, the glass's valence edge passes over one filled level for every 20 anions, which in oxides usually puts it 0.2 to 0.7 eV under the highest, and with nitrogen can put it further. Its conduction edge passes over up to as many empty levels that are spread over fewer than ten atoms.", "run_times": ["r²SCAN and HSE06 on the channel in our DFT code, 2 runs (3 to 12 atoms): 24 to 45 s each on 16 vCPUs (AMD EPYC, Intel Xeon).", "melt, quench and vibrations of the glass with PET-MAD, 6 runs (117 atoms): 2,492 to 3,789 s each on 4 vCPUs (AMD EPYC).", "r²SCAN relaxation of the glass in our DFT code, 6 runs (117 atoms): 137 to 521 s each on 16 vCPUs (AMD EPYC, Intel Xeon).", "levels of the glass in our DFT code, once with HSE06 and twice with dielectric-dependent PBE0, 6 runs (117 atoms): 489 to 868 s each on 16 vCPUs (AMD EPYC).", "melt and quench of the film with PET-MAD, 16 runs (155 atoms): 986 to 3,348 s each on 4 vCPUs (AMD EPYC, Intel Xeon).", "relaxation of the sheet on the film with PET-MAD and D3, 16 runs (191 atoms): 462 to 905 s each on 4 vCPUs (AMD EPYC, Intel Xeon).", "r²SCAN+rVV10 relaxation of the stack in our DFT code, 16 runs (191 atoms): 114 to 314 s each on 16 vCPUs (AMD EPYC, Intel Xeon)."]}